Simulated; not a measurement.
{"subject": "A step of wet etching: the Sn–O bond of Sn(OH)₃–OIn(OH)₂(H₂O), attacked in water by H₂O₂, keeping its O–O bond, with 3 further water molecules", "context": "The cluster is a free molecule that stands for one site of an oxide of In, Ga, Zn or Sn, such as IGZO or ITO, with no lattice to hold it. A metal starts with at most four neighbours here, fewer than it has in many solids, and so may react far more easily than its film. Its levels include its uptake of water, which is taken to be fast, so they aren't like for like with a nonmetal's. It can take up only the case's own few waters, which it shares with any second metal, so it may still have too few. The etchant is met in peroxide baths. Clusters and etchants are crossed systematically, so this needn't be a workable etch, and one step's rate isn't a film's etch rate.", "cluster_smiles": "[OH][In]([OH])(<-[OH2])[O:2][Sn:1]([OH])([OH])[OH]", "etchant_smiles": "[OH:3]O", "numbered_atoms": "1 is the centre, 2 leaves it, and 3 or an atom like it attacks. Protons on N, O, S and halogens are free to move, so the names are of the starting forms.", "total_charge": 0, "method": {"search": "A learned potential (OrbMol-v2), with a correction for the solvent that we fitted to DFT, searched at random for the complexes, intermediates and saddles, with protons passing directly or by way of the other molecules. It kept only paths on which the named etchant breaks the named bond, though a water may bind the centre too, and which leave the cluster's other bonds whole. So an attack by another of the molecules, on another bond or on a capping group may be faster. It also left out structures with a further bridge to a metal, which can be much lower. Most of that search ran on a quicker network that we taught to copy the potential, which then refined the lowest. A second search tried more of the waters on each metal, and other ways of sharing them and their protons, at the minima and saddles of the likelier paths, and a third did so again at those that then seemed to decide the barrier. DFT converged those that seemed clearly lower, and ωB97M-V chose among them. B3LYP-D4 binds each of a metal's ligands about 10 kJ/mol more weakly than ωB97M-V. That, and its liking for H₃O⁺, were then allowed for in choosing those forms, the paths and the side wells. All structures are closed shells, so no path by way of radicals, or of the solid's own electrons and holes, was searched.", "structures_and_vibrations": "B3LYP-D4 in PySCF, in a C-PCM continuum of water with SMD's radii (but at least 2 Å for metals), then converged the lowest candidates, followed each saddle downhill to both its ends by relaxations in short steps, and gave the vibrations, by differences of its forces. Its basis is def2-SVP on H to F, and def2-TZVP on heavier atoms without the main groups' f functions, with diffuse functions on N, chalcogens and halogens. Every structure, vibration and energy here is from DFT or beyond. ", "energies": "Final energies are single points by PySCF, in the def2-TZVPD basis with density fitting, in SMD's continuum of water at 25 °C, with SMD18's radii for Br and I and at least 2 Å for each metal. Elements past Kr have def2's scalar-relativistic core potentials, and there is no other relativity, no spin–orbit coupling and no counterpoise correction. The second continuum is C-PCM, with 1.2 times the van der Waals radii (1.32 Å for H, and at least 2.4 Å for metals) and no surface tensions. The values in a vacuum are on the same structures. There most ions with two or more negative charges don't bind their last electrons, which only the basis holds in. CCSD(T) is a composite estimate of its basis limit in a vacuum, with ωB97M-V's solvation energy added: Hartree–Fock in quadruple zeta, MP2's correlation extrapolated from triple and quadruple zeta (both by PySCF), and Psi4's DLPNO-CCSD(T) less its local MP2 in triple zeta, with its normal cut-offs, but for a tight one on pairs and looser ones on triples. The bases are jun-cc-pV(n+d)Z for H, B to F and Al to Cl, cc-pwCVnZ for the d block, and aug-cc-pwCVnZ less its highest diffuse shell for the heavier p block, with core potentials from Cu on. The d block's outer cores and the heavier p block's d shells are correlated, and other cores are frozen. On 14 small reactions of ours, the local approximation was 0.014 eV (0.6% of their mean size) from canonical CCSD(T) on average, and at most 0.04 eV (3%), and bound every complex a little too weakly.", "charges_and_bond_orders": "Charges, Wiberg's bond orders (both in intrinsic atomic orbitals) and frontier levels are ωB97M-V's in SMD. Atoms are numbered by their lines in that point's own structure, and angles are in degrees.", "free_energies": "A free energy adds to each method's energy the zero-point and thermal terms of a rigid rotor and harmonic oscillator, with Grimme's free-rotor entropy for soft modes, at 1 mol/L. Each state is the lowest arrangement that was found for it, with no symmetry number or entropy of conformers, so values are for one bond. Changes of conformer and of hydrogen bonds, the moves of protons away from an intermediate's centre or within the reactants' and products' complexes, and a metal's uptake of water are all taken to be fast.", "barriers_and_rates": "The barrier is the largest rise in free energy along the path, from the separate reactants, their complex, or any intermediate that is reached before that rise's top. B3LYP-D4, with estimated thermal terms, judges which minima off the path are so reached. But where such a minimum seemed deep enough to raise the barrier, and its way in lay within about 30 kJ/mol of that top, ωB97M-V at 25 °C settles it for all methods. Every method's barrier is along the path that is lowest by ωB97M-V, which needn't be its own lowest. Rates are Eyring's, with no tunnelling or recrossing. The continuum is that of pure water at 25 °C at every temperature, which is a rough stand-in for a hot or concentrated bath, and its own entropy is counted in the energy. Bringing molecules together costs a gas's entropy here, so a barrier from the separate reactants probably grows too fast with temperature, by roughly 15 kJ/mol in 100 K, and these rates give no reliable activation energy."}, "known_errors": "These calculations missed their check against measurements, in every method. On 31 measured rates of molecules in water, ωB97M-V's barriers are 13 kJ/mol (17%) off on average, which is over a hundredfold in rate. It orders 49 of 53 clearly different pairs of molecules' rates rightly, but its differences are about as far off as the measured ones are large. Against 19 etch rates of Si, Ge and their compounds, each taken as one site's barrier, it's 27 kJ/mol (30%) off, and orders only 16 of 21 clear pairs rightly, so it doesn't predict selectivities. Its 22 activation energies are 30 kJ/mol (51%) too low on average. No molecule tested an oxidation, fluoride's attack on Si, or any bond of Si or Ge but Si–O, and nothing tested HfO₂, ZrO₂, a low-k film or any III–V compound but AlN. For metals, ωB97M-V's barriers are 15 kJ/mol (29%) too low on average for eight exchanges on dissolved Al and Ga. Against nine etch rates of metals' oxides they are 44 (54%) too low, and order only 8 of 14 clear pairs rightly. In our own tests, three new searches in place of the one, with an earlier and less thorough way of following them up, moved 102 barriers by 4 kJ/mol (6%) on average, 13 of them by over 10, and by at most 26. Converging and vibrating the structures again in a triple-zeta basis on every atom moved 21 smaller cases' barriers by 1.2 kJ/mol (1.4%) on average, and by at most 4. The forces leave out the grid's response. Adding it, on a finer grid, moved 34 structures' free energies by 0.3 kJ/mol on average (0.4% of a typical barrier), and by at most 3.", "separate_reactants": {"about": "The zero of every level is the cluster alone at 1 mol/L, and the etchant together with its waters at 1 mol/L, each in the continuum. Its metal has taken up no more water there, so the other levels include any that it then binds.", "cluster": {"centre": "Sn6", "centre's_charge": 2.01, "centre's_neighbours": [{"atoms": "Sn6–O5", "group": "O(In), which leaves", "length_ang": 1.942, "bond_order": 0.81, "charge": -1.06, "hydrogen_bonds_accepted": 0}, {"atoms": "Sn6–O7", "group": "OH", "length_ang": 1.983, "bond_order": 0.7, "charge": -0.92, "hydrogen_bonds_accepted": 0, "angle_from_the_leaving_atom": 117}, {"atoms": "Sn6–O8", "group": "OH", "length_ang": 1.983, "bond_order": 0.7, "charge": -0.92, "hydrogen_bonds_accepted": 0, "angle_from_the_leaving_atom": 115}, {"atoms": "Sn6–O9", "group": "OH", "length_ang": 2.014, "bond_order": 0.6, "charge": -0.88, "hydrogen_bonds_accepted": 1, "angle_from_the_leaving_atom": 105}], "highest_filled_eV": -10.721, "lowest_empty_eV": -0.364}, "etchant_with_its_waters": {"molecules": "H₂O₂ + 3 H₂O", "highest_filled_eV": -10.452}}, "mechanism": "binding first: the metal takes a new group, beside its waters or in place of one, and the bond breaks afterwards", "lowest_path_found": [{"point": "the reactants' complex", "molecules": "InSnH₁₃O₁₀ + H₂O₂", "free_energy_at_25_C_kJ_per_mol": {"ωB97M-V": -91.6, "PBE0-D3(BJ)": -79.4, "r²SCAN-D4": -105.6, "LC-ωPBE-D3(BJ)": -86.9, "ωB97M-V in C-PCM": -100.8}, "energy_without_thermal_terms_by_ωB97M-V_kJ_per_mol": -173.5, "centre": "Sn6", "centre's_charge": 1.95, "centre's_neighbours": [{"atoms": "Sn6–O5", "group": "OH(In), which leaves", "length_ang": 2.137, "bond_order": 0.4, "charge": -0.88, "hydrogen_bonds_accepted": 0}, {"atoms": "Sn6–O7", "group": "OH", "length_ang": 2.064, "bond_order": 0.52, "charge": -0.89, "hydrogen_bonds_accepted": 1, "angle_from_the_leaving_atom": 82}, {"atoms": "Sn6–O8", "group": "OH", "length_ang": 2.062, "bond_order": 0.52, "charge": -0.9, "hydrogen_bonds_accepted": 1, "angle_from_the_leaving_atom": 84}, {"atoms": "Sn6–O9", "group": "OH", "length_ang": 2.043, "bond_order": 0.58, "charge": -0.97, "hydrogen_bonds_accepted": 0, "angle_from_the_leaving_atom": 172}, {"atoms": "Sn6–O12", "group": "OH", "length_ang": 2.04, "bond_order": 0.58, "charge": -0.97, "hydrogen_bonds_accepted": 0, "angle_from_the_leaving_atom": 91}, {"atoms": "Sn6–O14", "group": "OH₂", "length_ang": 2.252, "bond_order": 0.3, "charge": -0.73, "hydrogen_bonds_accepted": 0, "angle_from_the_leaving_atom": 90}]}, {"point": "saddle 1", "what": "Between the two ends of its descents, Sn6–O10 forms and H26 moves from O10 to O13.", "unstable_mode_per_cm": "83i", "that_mode_mostly_changes": ["Sn6–O10"], "free_energy_at_25_C_kJ_per_mol": {"ωB97M-V": -70.9, "PBE0-D3(BJ)": -53.7, "r²SCAN-D4": -84.6, "LC-ωPBE-D3(BJ)": -62.4, "ωB97M-V in C-PCM": -89.2}, "energy_without_thermal_terms_by_ωB97M-V_kJ_per_mol": -148.4, "centre": "Sn6", "centre's_charge": 1.96, "centre's_neighbours": [{"atoms": "Sn6–O5", "group": "OH(In), which leaves", "length_ang": 2.075, "bond_order": 0.48, "charge": -0.87, "hydrogen_bonds_accepted": 0}, {"atoms": "Sn6–O7", "group": "OH", "length_ang": 2.01, "bond_order": 0.63, "charge": -0.96, "hydrogen_bonds_accepted": 0, "angle_from_the_leaving_atom": 102}, {"atoms": "Sn6–O8", "group": "OH", "length_ang": 2.058, "bond_order": 0.55, "charge": -0.9, "hydrogen_bonds_accepted": 1, "angle_from_the_leaving_atom": 83}, {"atoms": "Sn6–O9", "group": "OH", "length_ang": 2.023, "bond_order": 0.62, "charge": -0.95, "hydrogen_bonds_accepted": 0, "angle_from_the_leaving_atom": 150}, {"atoms": "Sn6–O10", "group": "OH(O)", "length_ang": 3.163, "bond_order": 0.05, "charge": -0.46, "hydrogen_bonds_accepted": 0, "angle_from_the_leaving_atom": 78}, {"atoms": "Sn6–O12", "group": "OH", "length_ang": 2.047, "bond_order": 0.55, "charge": -0.89, "hydrogen_bonds_accepted": 1, "angle_from_the_leaving_atom": 84}], "other_changing_bonds": [{"atoms": "O10–H26", "length_ang": 1.027, "bond_order": 0.66}, {"atoms": "O13–H26", "length_ang": 1.537, "bond_order": 0.19}]}, {"point": "intermediate 1", "what": "an intermediate with the bond whole, and a new group other than water on the metal", "molecules": "InSnH₁₅O₁₂", "free_energy_at_25_C_kJ_per_mol": {"ωB97M-V": -100.3, "PBE0-D3(BJ)": -78.4, "r²SCAN-D4": -116.2, "LC-ωPBE-D3(BJ)": -89.8, "ωB97M-V in C-PCM": -111.2}, "energy_without_thermal_terms_by_ωB97M-V_kJ_per_mol": -177.4, "centre": "Sn6", "centre's_charge": 1.92, "centre's_neighbours": [{"atoms": "Sn6–O5", "group": "OH(In), which leaves", "length_ang": 2.146, "bond_order": 0.39, "charge": -0.88, "hydrogen_bonds_accepted": 0}, {"atoms": "Sn6–O7", "group": "OH", "length_ang": 2.043, "bond_order": 0.57, "charge": -0.98, "hydrogen_bonds_accepted": 0, "angle_from_the_leaving_atom": 92}, {"atoms": "Sn6–O8", "group": "OH", "length_ang": 2.083, "bond_order": 0.5, "charge": -0.93, "hydrogen_bonds_accepted": 1, "angle_from_the_leaving_atom": 84}, {"atoms": "Sn6–O9", "group": "OH", "length_ang": 2.051, "bond_order": 0.57, "charge": -0.98, "hydrogen_bonds_accepted": 0, "angle_from_the_leaving_atom": 176}, {"atoms": "Sn6–O10", "group": "O(O)", "length_ang": 2.181, "bond_order": 0.39, "charge": -0.54, "hydrogen_bonds_accepted": 1, "angle_from_the_leaving_atom": 86}, {"atoms": "Sn6–O12", "group": "OH", "length_ang": 2.077, "bond_order": 0.5, "charge": -0.9, "hydrogen_bonds_accepted": 1, "angle_from_the_leaving_atom": 84}], "imaginary_modes_counted_as_real_per_cm": ["59i"]}, {"point": "saddle 2", "what": "Between the two ends of its descents, Sn6–O5 breaks.", "unstable_mode_per_cm": "84i", "that_mode_mostly_changes": ["O5–Sn6"], "free_energy_at_25_C_kJ_per_mol": {"ωB97M-V": -46.5, "PBE0-D3(BJ)": -38.6, "r²SCAN-D4": -65.2, "LC-ωPBE-D3(BJ)": -39.8, "ωB97M-V in C-PCM": -57.4}, "energy_without_thermal_terms_by_ωB97M-V_kJ_per_mol": -128.5, "centre": "Sn6", "centre's_charge": 1.94, "centre's_neighbours": [{"atoms": "Sn6–O5", "group": "OH(In), which leaves", "length_ang": 3.173, "bond_order": 0.05, "charge": -0.91, "hydrogen_bonds_accepted": 1}, {"atoms": "Sn6–O7", "group": "OH", "length_ang": 2.046, "bond_order": 0.55, "charge": -0.89, "hydrogen_bonds_accepted": 1, "angle_from_the_leaving_atom": 76}, {"atoms": "Sn6–O8", "group": "OH", "length_ang": 2.063, "bond_order": 0.52, "charge": -0.88, "hydrogen_bonds_accepted": 1, "angle_from_the_leaving_atom": 95}, {"atoms": "Sn6–O9", "group": "OH", "length_ang": 2.035, "bond_order": 0.61, "charge": -0.96, "hydrogen_bonds_accepted": 0, "angle_from_the_leaving_atom": 76}, {"atoms": "Sn6–O11", "group": "O(O)", "length_ang": 2.089, "bond_order": 0.51, "charge": -0.54, "hydrogen_bonds_accepted": 1, "angle_from_the_leaving_atom": 65}, {"atoms": "Sn6–O14", "group": "OH", "length_ang": 2.013, "bond_order": 0.64, "charge": -0.95, "hydrogen_bonds_accepted": 0, "angle_from_the_leaving_atom": 171}]}, {"point": "the products' complex", "molecules": "SnH₈O₇ + InH₇O₅", "free_energy_at_25_C_kJ_per_mol": {"ωB97M-V": -64.1, "PBE0-D3(BJ)": -52.2, "r²SCAN-D4": -81.6, "LC-ωPBE-D3(BJ)": -58.8, "ωB97M-V in C-PCM": -73.0}, "energy_without_thermal_terms_by_ωB97M-V_kJ_per_mol": -132.3, "centre": "Sn6", "centre's_charge": 1.94, "centre's_neighbours": [{"atoms": "Sn6–O5", "group": "OH(In), which leaves", "length_ang": 3.958, "bond_order": 0, "charge": -0.88, "hydrogen_bonds_accepted": 2}, {"atoms": "Sn6–O7", "group": "OH₂", "length_ang": 2.232, "bond_order": 0.31, "charge": -0.73, "hydrogen_bonds_accepted": 0}, {"atoms": "Sn6–O8", "group": "OH", "length_ang": 2.036, "bond_order": 0.59, "charge": -0.97, "hydrogen_bonds_accepted": 0}, {"atoms": "Sn6–O9", "group": "OH", "length_ang": 2.036, "bond_order": 0.59, "charge": -0.97, "hydrogen_bonds_accepted": 0}, {"atoms": "Sn6–O11", "group": "O(O)", "length_ang": 2.115, "bond_order": 0.46, "charge": -0.54, "hydrogen_bonds_accepted": 1}, {"atoms": "Sn6–O12", "group": "OH", "length_ang": 2.026, "bond_order": 0.6, "charge": -0.97, "hydrogen_bonds_accepted": 0}, {"atoms": "Sn6–O14", "group": "OH₂", "length_ang": 2.189, "bond_order": 0.35, "charge": -0.74, "hydrogen_bonds_accepted": 0}]}], "barrier": {"at_25_C_kJ_per_mol": {"ωB97M-V": 53.8, "PBE0-D3(BJ)": 40.9, "r²SCAN-D4": 51.0, "LC-ωPBE-D3(BJ)": 50.1, "ωB97M-V in C-PCM": 53.8}, "range_over_the_methods_kJ_per_mol": 12.9, "that_range_as_percent_of_ωB97M-V's_barrier": 24, "by_ωB97M-V_it_runs": "from intermediate 1 to saddle 2", "its_parts_by_ωB97M-V_kJ_per_mol": {"energy_in_a_vacuum": 0.4, "the_continuum": 48.5, "zero_point_energy": 1.7, "thermal_enthalpy": -3.6, "minus_T_times_entropy": 6.8}, "the_same_rise_by_the_structures'_B3LYP-D4_kJ_per_mol": 37.3}, "rates": [{"celsius": 25, "barrier_by_ωB97M-V_kJ_per_mol": 53.8, "log10_of_the_rate_per_second_with_1_mol_per_L_of_etchant": {"ωB97M-V": 3.4, "PBE0-D3(BJ)": 5.6, "r²SCAN-D4": 3.9, "LC-ωPBE-D3(BJ)": 4.0, "ωB97M-V in C-PCM": 3.4}}, {"celsius": 80, "barrier_by_ωB97M-V_kJ_per_mol": 55.1, "log10_of_the_rate_per_second_with_1_mol_per_L_of_etchant": {"ωB97M-V": 4.7, "PBE0-D3(BJ)": 6.7, "r²SCAN-D4": 5.1, "LC-ωPBE-D3(BJ)": 5.3, "ωB97M-V in C-PCM": 4.7}}], "other_minima": [{"point": "intermediate 2", "what": "an intermediate with the bond whole, and a new group other than water on the metal", "molecules": "InSnH₁₃O₁₁ + H₂O", "free_energy_at_25_C_kJ_per_mol": {"ωB97M-V": -85.8, "PBE0-D3(BJ)": -76.7, "r²SCAN-D4": -103.8, "LC-ωPBE-D3(BJ)": -82.7, "ωB97M-V in C-PCM": -98.2}, "energy_without_thermal_terms_by_ωB97M-V_kJ_per_mol": -162.0, "centre": "Sn6", "centre's_charge": 1.94, "centre's_neighbours": [{"atoms": "Sn6–O5", "group": "OH(In), which leaves", "length_ang": 2.135, "bond_order": 0.41, "charge": -0.87, "hydrogen_bonds_accepted": 0}, {"atoms": "Sn6–O7", "group": "OH", "length_ang": 2.024, "bond_order": 0.61, "charge": -0.96, "hydrogen_bonds_accepted": 0, "angle_from_the_leaving_atom": 92}, {"atoms": "Sn6–O8", "group": "OH", "length_ang": 2.08, "bond_order": 0.49, "charge": -0.87, "hydrogen_bonds_accepted": 2, "angle_from_the_leaving_atom": 85}, {"atoms": "Sn6–O9", "group": "OH", "length_ang": 2.033, "bond_order": 0.6, "charge": -0.96, "hydrogen_bonds_accepted": 0, "angle_from_the_leaving_atom": 177}, {"atoms": "Sn6–O10", "group": "OH(O)", "length_ang": 2.32, "bond_order": 0.27, "charge": -0.42, "hydrogen_bonds_accepted": 0, "angle_from_the_leaving_atom": 89}, {"atoms": "Sn6–O12", "group": "OH", "length_ang": 2.052, "bond_order": 0.53, "charge": -0.89, "hydrogen_bonds_accepted": 1, "angle_from_the_leaving_atom": 84}]}], "net_reaction": {"about": "That bond's reaction with the neutral reagent, between separate molecules in the continuum with no explicit water, each at 1 mol/L but for water, which is pure. Against eight measured equilibria, ωB97M-V's net reactions are 28 kJ/mol (109%) too favourable for the four in which HF replaces a borate's OH, and 6 (47%) off on average for the rest.", "smiles": "OO + [OH][In]([OH])(<-[OH2])[O][Sn]([OH])([OH])[OH] >> O[O][Sn]([OH])([OH])[OH] + [OH][In]([OH])([OH])<-[OH2]", "free_energy_at_25_C_kJ_per_mol": {"ωB97M-V": 19.0, "PBE0-D3(BJ)": 21.5, "r²SCAN-D4": 17.8, "LC-ωPBE-D3(BJ)": 22.2, "CCSD(T)": 22.5, "ωB97M-V in C-PCM": 23.8}, "energy_without_thermal_terms_by_ωB97M-V_kJ_per_mol": 42.2}, "other_saddles_or_held_points": {"about": "These are the structures' own B3LYP-D4 energies, with no thermal terms, above the reactants' complex. None is on the paths above.", "list": [{"between": ["intermediate 2", "intermediate 1"], "is_a_saddle": true, "energy_kJ_per_mol": 11.1, "changing_bonds_ang": ["Sn–O 2.26", "O–H 1.17", "O–H 1.25"]}, {"between": ["the reactants' complex", "intermediate 2"], "is_a_saddle": true, "energy_kJ_per_mol": 27.8, "changing_bonds_ang": ["Sn–O 3.32"]}]}, "starts_in_the_search": 11006, "series": ["Sn(OH)₃ bound to a metal through O, in which what changes is the group that leaves", "Sn(OH)₃–OIn(OH)₂(H₂O) with each etchant"], "structures_ang": {"the separate cluster": ["O 2.135 0.627 2.503", "In 0.316 -0.018 1.835", "O -1.032 -0.760 3.182", "O 0.867 -1.789 0.595", "O -0.501 1.229 0.406", "Sn -0.664 0.874 -1.496", "O 0.386 2.025 -2.724", "O -2.467 1.193 -2.258", "O -0.155 -1.062 -1.714", "H 2.230 0.404 3.443", "H -1.922 -0.691 2.802", "H 0.567 -1.637 -0.353", "H 1.827 -1.939 0.563", "H 1.318 2.087 -2.452", "H -3.153 0.721 -1.757", "H 0.247 -1.264 -2.576"], "the reactants' complex": ["O -2.718 -0.619 -0.192", "In -1.335 -0.189 1.541", "O -2.801 0.146 2.919", "O 0.197 0.584 3.035", "O -0.385 1.174 0.208", "Sn 0.449 0.791 -1.723", "O -1.532 0.481 -2.210", "O 2.247 0.834 -0.713", "O 1.214 0.136 -3.501", "O 2.437 -0.025 1.734", "O 2.427 -1.464 1.635", "O 0.369 2.777 -2.184", "O -0.158 -1.872 1.158", "O 0.503 -1.417 -1.283", "H 1.240 3.186 -2.061", "H -3.661 -0.089 2.537", "H 1.096 0.394 2.636", "H 0.173 0.131 3.893", "H -1.607 -0.017 -3.039", "H 2.964 0.496 -1.271", "H 1.260 0.879 -4.123", "H 0.169 1.808 0.689", "H 1.453 -1.675 1.521", "H -3.598 -0.224 -0.075", "H -2.324 -0.206 -1.040", "H 2.367 0.289 0.767", "H -0.592 -2.716 1.355", "H -0.084 -1.910 -1.879", "H 0.230 -1.683 -0.335"], "saddle 1": ["O -2.619 -0.689 0.272", "In -0.821 -0.144 1.544", "O -1.700 1.403 2.594", "O 1.282 0.227 2.398", "O -0.198 1.130 -0.168", "Sn 0.261 0.649 -2.134", "O -0.431 2.245 -3.140", "O 2.091 1.456 -1.653", "O 0.991 -0.658 -3.495", "O 2.129 -1.334 -0.527", "O 2.804 -0.278 0.197", "O -1.442 -0.481 -2.022", "O 0.081 -1.916 0.900", "O -1.577 -1.399 3.351", "H -2.253 -0.638 -0.674", "H -1.677 2.201 2.046", "H 1.412 1.142 2.697", "H 1.918 0.090 1.644", "H -1.341 2.096 -3.442", "H 2.711 1.407 -2.399", "H 1.951 -0.557 -3.596", "H 0.422 1.806 0.151", "H 2.653 0.492 -0.434", "H -3.329 -0.029 0.327", "H -1.409 -1.252 -2.610", "H 1.321 -1.562 0.064", "H -0.528 -2.419 0.340", "H -0.969 -2.111 3.613", "H -1.734 -0.878 4.156"], "intermediate 1": ["O -2.559 -0.165 0.220", "In -0.821 -0.042 1.637", "O -1.702 -0.675 3.385", "O 1.350 -0.027 2.316", "O 0.004 1.074 0.002", "Sn 0.625 0.354 -1.922", "O -0.116 2.014 -2.854", "O 2.429 1.285 -1.456", "O 1.261 -0.457 -3.695", "O 1.503 -1.318 -0.830", "O 2.570 -0.837 0.040", "O -1.165 -0.701 -1.872", "O -0.229 -2.075 0.883", "O -1.250 2.059 2.448", "H -3.174 -0.886 0.432", "H -1.636 -1.640 3.442", "H 1.884 -0.345 1.532", "H 1.530 -0.651 3.039", "H -1.083 1.966 -2.906", "H 3.012 1.289 -2.231", "H 1.766 -1.267 -3.523", "H 0.627 1.744 0.323", "H 2.812 0.023 -0.421", "H -2.125 -0.401 -0.677", "H -1.571 -0.732 -2.751", "H 0.473 -1.875 0.162", "H -0.963 -2.519 0.428", "H -1.468 2.713 1.762", "H -1.982 2.092 3.087"], "saddle 2": ["O -0.716 0.783 1.921", "In 1.221 -0.177 1.638", "O 0.161 -2.077 2.364", "O 2.526 -0.086 3.204", "O 1.320 -1.030 -0.239", "Sn -0.574 0.864 -1.939", "O 1.065 2.032 -1.572", "O -1.459 1.763 -0.307", "O 0.453 -0.205 -3.334", "O -0.721 -2.045 -1.459", "O -1.490 -0.852 -1.174", "O -2.211 -1.443 1.339", "O 1.862 1.845 0.897", "O -1.806 1.827 -3.207", "H -1.415 0.099 2.022", "H 0.581 -2.883 2.021", "H 2.821 1.985 0.941", "H 2.441 -0.892 3.736", "H 1.794 1.785 -2.165", "H -1.355 2.726 -0.351", "H 0.256 -1.148 -3.203", "H 0.132 -1.837 -0.965", "H 1.596 1.955 -0.079", "H -3.084 -1.858 1.387", "H -0.765 -2.065 1.997", "H -1.630 1.550 -4.121", "H 2.034 -0.657 -0.777", "H -2.047 -1.212 0.384", "H -0.989 1.251 1.044"], "the products' complex": ["O 0.185 1.467 1.722", "In 0.968 -0.433 2.079", "O -1.009 -1.443 1.622", "O 1.217 -1.333 3.900", "O 1.625 -1.086 0.205", "Sn -1.203 0.534 -2.041", "O 0.913 0.794 -1.380", "O -3.228 0.446 -2.241", "O -0.559 -0.393 -3.735", "O -0.198 -2.205 -1.378", "O -1.219 -1.275 -0.947", "O -1.072 2.412 -2.789", "O 3.106 0.420 2.439", "O -1.531 1.508 -0.107", "H -0.189 1.855 2.528", "H -1.180 -1.346 0.626", "H 3.335 1.149 1.838", "H 0.432 -1.864 4.102", "H 1.517 0.866 -2.137", "H -3.543 -0.454 -2.062", "H -0.232 -1.273 -3.487", "H 0.574 -1.933 -0.804", "H 3.235 0.776 3.335", "H 1.281 0.053 -0.774", "H -1.758 -1.021 2.072", "H -2.380 1.248 0.287", "H 2.564 -1.324 0.193", "H -0.842 2.380 -3.730", "H -0.811 1.473 0.663"], "intermediate 2": ["O -2.867 -1.005 0.190", "In -1.316 -0.244 1.653", "O -2.688 0.232 3.088", "O 0.260 0.802 2.874", "O -0.674 0.960 0.004", "Sn 0.175 0.305 -1.842", "O -0.369 2.008 -2.791", "O 1.980 0.947 -1.031", "O 1.008 -0.418 -3.550", "O 0.910 -1.624 -0.783", "O 2.324 -1.589 -0.489", "O -1.568 -0.765 -2.009", "O -0.123 -1.950 1.439", "O 2.213 1.842 1.467", "H -3.136 -1.921 0.368", "H -3.562 -0.073 2.801", "H 1.024 1.187 2.337", "H 0.658 0.237 3.556", "H -0.888 2.581 -2.204", "H 2.571 1.304 -1.713", "H 1.532 -1.213 -3.367", "H -0.180 1.732 0.326", "H 2.496 -0.609 -0.592", "H -2.412 -1.004 -0.723", "H -1.457 -1.536 -2.587", "H 0.458 -1.799 0.180", "H -0.661 -2.757 1.430", "H 2.141 1.562 0.512", "H 2.150 2.809 1.459"]}, "run_times": ["search by a learned potential (OrbMol-v2) plus a model of solvation (29 atoms): 739 s on 32 vCPUs (AMD EPYC).", "convergence of saddles, with the descents to their ends, by B3LYP-D4 in C-PCM water, in PySCF, 5 runs (29 atoms): 320 to 1,326 s each on 16 vCPUs (AMD EPYC, Intel Xeon).", "relaxation of the lowest candidates by B3LYP-D4 in C-PCM water, in PySCF, 8 runs (29 atoms): 380 to 1,038 s each on 16 vCPUs (AMD EPYC, Intel Xeon).", "search by a learned potential (OrbMol-v2) plus a model of solvation, 5 runs (13 to 29 atoms): 121 to 1,357 s each on 16 vCPUs (AMD EPYC, Intel Xeon).", "vibrations by B3LYP-D4 in C-PCM water, in PySCF, 8 runs (29 atoms): 881 to 1,254 s each on 32 vCPUs (AMD EPYC, Intel Xeon).", "def2-TZVPD single points in PySCF, in four functionals in SMD water, and in ωB97M-V also in C-PCM and a vacuum, 9 runs (29 atoms): 864 to 1,207 s each on 8 vCPUs (AMD EPYC, Intel Xeon).", "relaxation of the lowest candidates by B3LYP-D4 in C-PCM water, in PySCF (16 atoms): 409 s on 8 vCPUs (Intel Xeon).", "vibrations by B3LYP-D4 in C-PCM water, in PySCF (16 atoms): 333 s on 16 vCPUs (AMD EPYC).", "relaxation of the lowest candidates by B3LYP-D4 in C-PCM water, in PySCF, 4 runs (4 to 13 atoms): 19 to 162 s each on 4 vCPUs (AMD EPYC, Intel Xeon).", "vibrations by B3LYP-D4 in C-PCM water, in PySCF, 4 runs (4 to 13 atoms): 13 to 196 s each on 4 vCPUs (AMD EPYC, Intel Xeon).", "search by a learned potential (OrbMol-v2) plus a model of solvation, 3 runs (4 to 10 atoms): 60 to 230 s each on 4 vCPUs (AMD EPYC).", "def2-TZVPD single points in PySCF, in four functionals in SMD water, and in ωB97M-V also in C-PCM and a vacuum, 5 runs (4 to 16 atoms): 22 to 436 s each on 4 vCPUs (AMD EPYC, Intel Xeon)."]}